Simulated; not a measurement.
{"defect": "a dangling bond on Ga, backed by two As and one O", "passivant": "H", "place": "0.7 Å into the GaAs from interface 1, the upper cation-terminated (001) face of GaAs under Al₂O₃", "stack": "Al₂O₃ on Ga-terminated GaAs(001)", "series": ["one dangling bond's passivants (at H115, a dangling bond on Ga, backed by two As and one O) in a stack of Al₂O₃ on Ga-terminated GaAs(001), by the passivant", "H on the dangling bonds in a stack of Al₂O₃ on Ga-terminated GaAs(001)"], "model": "The clean cell has 257 atoms and is 11.3 × 11.3 Å in the plane. It repeats 18 Å of GaAs and 13 Å of amorphous Al₂O₃, with no vacuum. The cell is a periodic stack of 18 Å of GaAs(001), at its own r²SCAN lattice in the plane, and 13 Å of amorphous Al₂O₃, of about 3.2 g/cm³. The channel's two faces have 31 Ga–O and 2 Ga–H bonds. The film has just enough oxygen to close every shell. The learned potentials NEP89 and PET-MAD melted the film and cooled it over about 140 ps, with restraints that kept the faces' chosen bonds, the layers and a small dipole, and kept it from crystallising. It was chosen from several such quenches for a clean gap and a weak field in the channel, in r²SCAN. r²SCAN made and undid 24 defects in it, to let it settle, and relaxed its atoms and its period. A real interface has many local structures, and this is only one model.", "method": "Plane-wave PAW DFT in our DFT code, with waves that fade out about a cutoff of 510 eV and end at 561, the one k-point (¼, ¼, ¼) and 0.01 eV of Gaussian smearing. The meta-GGA r²SCAN and the screened hybrid HSE06 each relaxed all the atoms, at a fixed lattice. The learned potential PET-MAD, which knows no charge, relaxed 12 starts of the bare defect and 13 with the passivant, and proposed their forms. Rough neutral single points, and then the relaxed states' orbitals, suggested which charges could be stable with the Fermi level between about -1.6 and 2.7 eV on HSE06's scale below. No charge past ±4 was tried, nor past ±2 in a cell that differs from the clean one only by an O atom or an added H. r²SCAN relaxed the likeliest forms, and any that were built by rule, with the charge +1, 0 or −1 when bare and 0 with the passivant. In each charge that the passivated one held, it also relaxed any new form among the lowest two that another learned potential found from those forms and 32 or more distortions. HSE06 relaxed the lowest of them, and further starts. Each charge's lowest state was then solved again with a free spin and a search for lower electronic states. A charge counts only if it stays at the defect, and its periodic images are removed by this study's own solution of Komsa and Pasquarello's model for layered dielectrics. The single points are only of the charges that HSE06 holds. So small a cell can't show a shallow level. A layer's band edges are calculated apart, in the same functional on a k-mesh, and lined up by the potential at its inner atoms. They are the bulk material's, and lack a thin layer's confinement, though a monolayer's are those of the lone sheet. A crystal's have r²SCAN's shift from spin–orbit coupling, which nothing else has, and a glass's lie in the tails of its bands. No energy has vibrations or temperature.", "known_errors": "Against 10 measured activation energies of H₂'s reaction with dangling bonds and of the H's loss, with zero-point terms, HSE06 was 0.35 eV off on average (16% of their size). That missed our marks, but beat predicting no change between like cases. The others' mean misses were: HISS 0.36 eV (17%), r²SCAN 0.39 eV (18%). At the Si and Ge of a channel, its barriers counted from H₂ in the gas were on average 0.33 eV too low (21%), and its energies to free an H atom 0.48 eV too high (18%). Some of the measured barriers count from H₂ dissolved in the oxide, which could move that first error by 0.1 eV (6%) either way. Those are all in Si, SiGe, SiC or SiO₂, and no other material's, passivant's or step's energy was checked. r²SCAN's anharmonic X–H stretches were on average 2.6% from 12 measured ones, some of them on free surfaces. That failed our check, as it did no better between like cases than predicting no change. Against 10 measured levels of dangling bonds at Si and SiC under SiO₂, HSE06 was 0.58 eV off on average (28% of the gap). That failed our check, as it did no better between like cases than predicting no change. On Si its +1/0 levels were on average 0.31 eV too low (28%), and its 0/−1 levels 0.13 eV too high (12%). On SiC those of a C adatom over a second-layer C, which may not be the measured centre, were 2.01 eV too high (62%). Against 46 measured levels of main-group defects in bulk crystals, placed in the middle of such stacks' channels, HSE06 gave a value for 43, and was 0.13 eV off on average (7% of the gap). That missed our marks, but beat predicting no change between like cases. Against 24 measured levels of transition metals placed likewise, HSE06 was 0.18 eV off on average (13% of the gap). That passed our check. Against 9 measured levels in insulators, which are less surely assigned, HSE06 gave a value for 7, and was 0.54 eV off on average (8% of the insulator's calculated gap), mostly too low. That missed our marks, but beat predicting no change between like cases. Against 36 measured valence offsets at insulators, HSE06 was 0.73 eV off on average (36% of their size), mostly too low. That missed our marks, but beat predicting no change between like cases. HSE06's isotropic hyperfine couplings were a median of 22% from 9 measured ones. That missed our marks, but beat predicting no change between like cases. This stack's HSE06 barrier for holes from GaAs into amorphous Al₂O₃, as a mean over its interfaces, is 0.04 eV (1%) under the median of 3 laboratories' measurements, which span 0.7 eV. This stack's HSE06 barrier for electrons from the valence edge of GaAs into amorphous Al₂O₃, as a mean over its interfaces, is 0.83 eV (24%) under the median of 2 laboratories' measurements. A 4×4 k-mesh moved r²SCAN's formation energies of seven defects by up to 0.03 eV (about 1%) in a stack on Si that is 12 Å wide, and a Si vacancy's by 0.18 eV (about 5%) in one of 11 Å. The search for forms had one round unless the method says two, and it can miss a lower one, above all in a glass. After one round, a harder search put some charge over 0.1 eV lower in r²SCAN in 18 of 70 random defects, by 0.55 eV on average (19% of those formation energies) and up to 1.3. After two, a third round did so in 8 of 50 others, by 0.47 eV on average (23% of those formation energies) and up to 1.0. A state with fewer than two unpaired electrons had our DFT code's light search for lower electronic states, and its standard one lowered none of 180 such states. In 139 defects, VASP's r²SCAN levels on the same structures differed by 0.02 eV on average (0.8% of the first layer's HSE06 gap). In 73 cases drawn at random, a wider search from another seed found a passivated form over 0.1 eV lower in r²SCAN for 21, by up to 3.44 eV (74% of its binding energy). In 69 cases, VASP's r²SCAN binding energy on the same structures differed by 0.03 eV on average (0.5%).", "notes": ["The passivated site is the clean stack's own, which was built round this H.", "In each charge the search preferred forms in which the passivant stays as a cap on that atom. One with other bonds can be lower.", "The lone interstitial: In HSE06's charge +1 it brings the new bonds As48–H258 and Ga54–H258. In HSE06's charge −1 it brings the new bond Ga71–H258.", "Bare: In charge +1 the atoms ended in different forms in HSE06 and r²SCAN, so part of their difference is one of structure.", "With the passivant: No other charge was run, as no form had an orbital at the defect that could take one in that range. This cell can't show a shallow level."], "conventions": "Edges, levels and orbitals count from each functional's own valence edge of GaAs, where that layer comes nearest to the bare defect, though a lone interstitial inside that layer counts from the edge at its own place. A built-in field makes that edge vary with depth, which moves any energy that changes the charge. A binding energy is what it takes to remove the passivant, and a reaction energy is negative where passivation gives energy off. An energy at an edge or at mid-gap has the Fermi level there in GaAs, and each defect in its lowest held charge. Atoms keep their numbers in the clean stack, added ones follow those, and z runs across the layers. Each near atom is at its periodic image nearest the defect, so a bond may cross the cell's edge. An IAO charge is an atom's charge in our DFT code's intrinsic atomic orbitals.", "band_edges_eV": {"HSE06": {"GaAs": {"valence": 0.0, "conduction": 1.25}, "amorphous Al₂O₃": {"valence": -2.76, "conduction": 2.68}}, "HISS": {"GaAs": {"valence": 0.0, "conduction": 1.62}, "amorphous Al₂O₃": {"valence": -3.26, "conduction": 3.24}}, "TASK": {"GaAs": {"valence": 0.0, "conduction": 1.56}, "amorphous Al₂O₃": {"valence": -2.34, "conduction": 3.78}}, "r²SCAN": {"GaAs": {"valence": 0.0, "conduction": 0.85}, "amorphous Al₂O₃": {"valence": -2.14, "conduction": 2.24}}, "G₀W₀ from HSE06, in the bulk crystal, on HSE06's scale, with no like correction to the defect's levels": {"known_error": "G₀W₀'s edges aren't shown to be better than the hybrids'. It has no vertex terms or vibrations, its gap of Si is 1.41 eV, or 26% over the 1.12 measured at room temperature, and a start from r²SCAN made seven crystals' gaps 6 to 15% narrower.", "GaAs": {"valence": -0.58, "conduction": 0.91}}}, "binding_energy_eV": {"against a free H atom": {"with both in charge 0": {"HSE06": 3.13, "HISS": 3.23, "r²SCAN": 3.18}, "at the valence edge": {"HSE06": 1.98, "HISS": 1.83, "r²SCAN": 2.4}, "at mid-gap": {"HSE06": 2.61, "HISS": 2.64, "r²SCAN": 2.83}, "at the conduction edge": {"HSE06": 3.0, "HISS": 2.87, "r²SCAN": 3.18}}, "against interstitial H, as found at one place 8.1 Å into the GaAs": {"at the valence edge, where HSE06 gives that the charge +1": {"HSE06": 0.53, "r²SCAN": 1.06}, "at mid-gap, where HSE06 gives that the charge +1": {"HSE06": 1.78, "r²SCAN": 1.91}, "at the conduction edge, where HSE06 gives that the charge −1": {"HSE06": 1.88, "r²SCAN": 2.14}}}, "reaction_energy_at_mid-gap_eV": {"exchanging atoms with H₂ molecules": {"HSE06": -0.34, "HISS": -0.38, "r²SCAN": -0.5}}, "effect on the gap of GaAs": {"bare, it has a deep level in the gap; with the passivant, it is neutral across the gap": ["HSE06", "HISS", "r²SCAN"]}, "lowest_held_charges_as_the_Fermi_level_rises_through_that_gap": {"bare": {"HSE06": ["+1", "−1"], "HISS": ["+1", "−1"], "TASK": ["+1", "0", "−1"], "r²SCAN": ["+1", "0"]}, "passivated": {"HSE06": ["0"], "HISS": ["0"], "r²SCAN": ["0"]}}, "charge_transition_levels_eV": {"bare": {"+1/0, which are never the lowest together in HSE06": {"HSE06": 1.15, "HISS": 1.4, "TASK": 1.02, "r²SCAN": 0.78}, "+1/−1": {"HSE06": 1.13, "HISS": 1.33, "TASK": 1.1, "r²SCAN": 0.85}, "0/−1, which are never the lowest together in HSE06": {"HSE06": 1.12, "HISS": 1.26, "TASK": 1.19, "r²SCAN": 0.92}}, "passivated": "No deep level was found."}, "agreement_of_the_functionals": {"spread_of_the_binding_energy_at_mid-gap": "0.22 eV, or 8% of HSE06's binding energy", "all_give_the_reaction_with_the_elements_one_sign": true, "all_give_one_effect_on_the_gap": true}, "bare_at_mid-gap_in_HSE06": [{"charge": "+1", "net_spin_moment_mu_B": 0, "atoms": [{"atom": "Ga103", "bonds_angstrom": {"O106": 1.853, "As92": 2.348, "As93": 2.398}, "bond_angles_degrees": [110.6, 118.6, 124.0], "iao_charge": 0.59, "iao_charge_in_the_clean_stack": 0.43}, {"atom": "O110", "bonds_angstrom": {"Al181": 1.739, "Ga98": 1.808}, "bond_angles_degrees": [151.2], "iao_charge": -0.88, "iao_charge_in_the_clean_stack": -0.82}, {"atom": "Al192", "bonds_angstrom": {"O189": 1.794, "O168": 1.856, "O135": 1.871, "O111": 1.881, "O255": 1.959}, "iao_charge": 1.31, "iao_charge_in_the_clean_stack": 1.28}], "broken_bonds_angstrom": {"O110–Al192": 3.1}, "largest_move_of_a_host_atom_angstrom": {"within 5 Å": 0.83, "beyond": 0.28}, "included_correction_for_periodic_images_eV": 0.04}], "passivated_in_HSE06": [{"charge": "0", "net_spin_moment_mu_B": 0, "atoms": [{"atom": "Ga103", "bonds_angstrom": {"H115": 1.578, "O106": 1.926, "As92": 2.414, "As93": 2.439}, "bond_angles_degrees": [101.1, 101.9, 111.9, 112.2, 114.5, 115.8], "iao_charge": 0.43, "iao_charge_in_the_clean_stack": 0.43}, {"atom": "H115", "bonds_angstrom": {"Ga103": 1.578}, "iao_charge": -0.15, "iao_charge_in_the_clean_stack": -0.15}], "distances_across_the_defect_angstrom": {"Ga103–H115": 1.58}, "largest_move_of_a_host_atom_angstrom": {"within 5 Å": 0.0, "beyond": 0.0}, "included_correction_for_periodic_images_eV": 0.0, "near_atoms_angstrom": {"Ga103": [0.3, 0.54, -0.5], "H115": [-0.3, -0.54, 0.5], "O106": [1.34, 1.88, 0.41], "As93": [1.67, -0.85, -1.96], "O211": [-0.4, 0.77, 2.68], "As92": [-1.32, 1.91, -1.65], "Al181": [-0.94, -1.25, 2.54], "Al137": [0.49, 2.33, 2.0], "O242": [1.06, -1.51, 2.54], "O110": [-2.5, -1.41, 1.46], "O112": [-1.01, 3.1, 1.1], "Al147": [1.9, -0.09, 3.26], "Ga98": [-2.94, -2.57, 0.06], "O105": [1.67, -3.51, 0.35], "Ga104": [2.88, 2.74, -0.2], "Al200": [2.22, -2.85, 1.96], "O255": [-2.24, -0.64, 3.73], "Ga87": [0.22, 3.32, -2.95], "O233": [-0.97, -3.06, 3.14]}}], "hydrogen's_vibrations_in_r²SCAN": {"charge": "0", "stretches_with_only_that_bond's_atoms_moving_per_cm": [{"bond": "Ga103–H115", "length_angstrom": 1.573, "with_H": {"harmonic": 1819, "anharmonic_fundamental": 1750}, "with_D": {"harmonic": 1296, "anharmonic_fundamental": 1260}}], "harmonic_modes_of_its_H_with_all_other_atoms_held_per_cm": [608, 689, 1812], "their_zero_point_energy_eV": {"H": 0.193, "D": 0.136}}, "run_times": ["r²SCAN relaxation in our DFT code, 30 runs (256 to 258 atoms): 99 to 1,155 s each on 16 vCPUs (AMD EPYC, Intel Xeon).", "search of the defect's forms with the learned potential PET-MAD, 4 runs (256 to 258 atoms): 271 to 471 s each on 16 vCPUs (AMD EPYC).", "r²SCAN single point with a search for lower states in our DFT code, 5 runs (256 to 257 atoms): 109 to 255 s each on 32 vCPUs (AMD EPYC).", "r²SCAN rough single points on the proposed forms in our DFT code, 7 runs (256 to 258 atoms): 136 to 323 s each on 16 vCPUs (AMD EPYC, Intel Xeon).", "HSE06 relaxation in our DFT code, 2 runs (256 to 257 atoms): 25 to 29 s each on one H200.", "HSE06 single point with a search for lower states in our DFT code, 3 runs (256 to 257 atoms): 46 to 70 s each on one H200.", "HSE06 relaxation in our DFT code, 7 runs (256 to 258 atoms): 22 to 57 s each on one H100.", "HSE06 single point with a search for lower states in our DFT code, 5 runs (256 to 258 atoms): 50 to 94 s each on one H100.", "HISS single point with a search for lower states in our DFT code, 4 runs (256 to 257 atoms): 70 to 120 s each on one H200.", "TASK single point with a search for lower states in our DFT code, 4 runs (256 to 257 atoms): 106 to 202 s each on 32 vCPUs (AMD EPYC).", "relaxations with a learned potential, and not DFT, 7 runs (257 to 258 atoms): 6 to 13 s each on one shared H100.", "HSE06 relaxation in our DFT code (257 atoms): 243 s on 32 vCPUs (AMD EPYC).", "HISS single point with a search for lower states in our DFT code (257 atoms): 69 s on one H100.", "r²SCAN displacements of hydrogen in our DFT code (257 atoms): 1,261 s on 16 vCPUs (Intel Xeon).", "r²SCAN single point with a search for lower states in our DFT code, 3 runs (258 atoms): 18 to 23 s each on one H100.", "r²SCAN relaxation in our DFT code, 13 runs (258 atoms): 13 to 29 s each on one H100."]}